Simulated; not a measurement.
{"formula": "ZnRh2O4", "space_group": "Fd-3m", "property": "point defect", "of": {"defect": "Cl on O's site"}, "method": {"name": "DD-RSH-CAM supercell at one k-point, with the atoms held where r²SCAN left them after a search in PBEsol, and corrected for its size", "program": "VASP 6.6.1, with our DFT code for the band gap and the permittivities, and pydefect 0.10.1 for the correction", "known_error": "Seventeen donors' levels were 0.19 eV from measured ones on average, but the six deeper than 0.1 eV were 0.4 off and the worst 1.7."}, "notes": ["Each charge's spin was chosen at a k-point that splits degenerate levels, and in PBEsol unless another came close there, so a higher one may be the true one. Only the nearest neighbours are listed, so longer bonds may be left out.", "The remaining notes are on the crystal's structure and ground state.", "The gap of an oxide of Zn, Cd, In or tetravalent Sn in r²SCAN is often half the real one."], "caution": "Some of these results are doubtful; see the notes after them.", "values": {"host_band_gap_eV": 3.69, "stable_charges": [1, 0, -1], "transition_levels": [{"charges": "+1/0", "above_valence_band_eV": 2.71, "below_conduction_band_eV": 0.97}, {"charges": "0/-1", "above_valence_band_eV": 3.48, "below_conduction_band_eV": 0.21}]}, "structure": {"origin_choice": 2, "cell": {"a": 8.521}, "sites": [["Zn", "8a", 0.125, 0.125, 0.125], ["Rh", "16d", 0.5, 0.5, 0.5], ["O", "32e", 0.2599, 0.2599, 0.2599]], "relaxed_in": "r²SCAN", "starting_structure": "a measured one from the Crystallography Open Database"}, "ground_state": {"method": "r²SCAN", "program": "our DFT code", "energy_above_hull_meV_per_atom": 0, "magnetic_order": "none"}, "notes_on_the_results": {"notes": ["Charges from +1 to −3 were calculated, in a supercell of 84 atoms whose images lie 10.4 Å apart. There, at one mean-value k-point, away from Γ, VASP relaxed 20 defect structures with PBEsol, and then, with r²SCAN, the best at each charge that the defect held. A relaxation stops, often at its first step in the second functional, once it is predicted to gain under 4 meV more in the first or 8 meV in the second, and that gain is counted. One that runs out of steps may have up to 50 meV left. The size correction (after Kumagai and Oba) uses a static permittivity of 11.0.", "VASP then ran DD-RSH-CAM on five of the defect's structures and on the perfect cell, with the atoms held. Those are the states that were stable in r²SCAN or might become so, and the hybrid hasn't tested any other charge. The valence-band top is the perfect cell's highest level, moved by r²SCAN's step from its k-point to the true top, and the gap of 3.7 eV is DD-RSH-CAM's by our DFT code. DD-RSH-CAM's share of exact exchange falls from 100% at short range to 14% at long range, which is the inverse of the crystal's electronic permittivity, and is half way between at 0.3 Å. Where a band edge is made of d levels whose shell isn't full, DD-RSH-CAM's gap can be far too wide: by 1 to 3 eV in the monoxides from MnO to NiO (Liu et al., 2020, J. Phys.: Condens. Matter 32, 015502). In our tests it is 0.7 eV too wide in TiO₂, whose shell is empty, and in LiCoO₂, whose cobalt has no moment, it is 6.5 eV where HSE06 gives 4.2.", "As the Fermi level rises through the gap, the defect's charge goes from +1 to 0, then −1. (+1/0) lies 2.71 eV above the valence-band top and 0.97 eV below the conduction-band bottom. (0/−1) lies 3.48 eV above the valence-band top and 0.21 eV below the conduction-band bottom.", "Counting from the valence-band top, the study from r²SCAN's energies, in HSE06's gap of 2.9 eV, has (+1/0) at 2.27 eV; (0/−1) at 2.50 eV. That puts (+1/0) 0.63 eV and (0/−1) 0.40 eV below HSE06's conduction-band bottom.", "At a charge of +1, it has 3 Rh at 2.33 Å and 1 Zn at 2.35 Å, where O had 1 Zn at 1.99 Å and 3 Rh at 2.05 Å, and lies 0.3 Å off the site, and one Zn atom has moved 0.7 Å away from the defect's site. At a charge of 0, with one unpaired electron and 79% of the atoms' spin on one Rh, it has 1 Zn at 2.30 Å and 3 Rh at 2.31 to 2.43 Å, where O had 1 Zn at 1.99 Å and 3 Rh at 2.05 Å, and lies 0.4 Å off the site, and one Zn atom has moved 0.7 Å away from the defect's site. At a charge of −1, with two unpaired electrons and 73% of the atoms' spin on two Rh, it has 1 Zn at 2.25 Å and 3 Rh at 2.37 Å, where O had 1 Zn at 1.99 Å and 3 Rh at 2.05 Å, and lies 0.5 Å off the site, and one Zn atom has moved 0.7 Å away from the defect's site.", "At a charge of −2, DD-RSH-CAM leaves a force of 1.8 eV/Å, net of any in the perfect cell, on an atom of a localised state that misses being stable by 0.29 eV, so that state might gain up to some tenths of an eV by relaxing."]}, "run_times": {"this_property": ["Our DFT code, r²SCAN DFPT permittivity and Born charges with their ground state (14 atoms, 5×5×5 k-mesh, further k-points of its own for the field's response): 18 s on 16 vCPUs (AMD EPYC).", "Our DFT code, RPA@r²SCAN dielectric matrix at one q-point with its ground state (14 atoms, 4 k-points, 645 empty bands, 150 eV screening cutoff): 8 s on 16 vCPUs (Intel Xeon).", "Our DFT code, DD-RSH-CAM single point (14 atoms, 5×5×5 k-mesh): 21 s on 16 vCPUs (Intel Xeon 6975P-C).", "Our DFT code, DD-RSH-CAM's screened stand-in single point with band energies (14 atoms, 5×5×5 k-mesh, bands at 3 k-points): 75 s on 16 vCPUs (AMD EPYC).", "Our DFT code, r²SCAN single point (14 atoms, 4×4×4 k-mesh): 4 s on 4 vCPUs (AMD EPYC 9R14).", "Our DFT code, HSE06 single point with band energies (14 atoms, 5×5×5 k-mesh, bands at 3 k-points): 57 s on 16 vCPUs (AMD EPYC).", "Our DFT code, r²SCAN single point with band energies (14 atoms, 5×5×5 k-mesh, bands at 4 k-points): 7 s on 4 vCPUs (AMD EPYC).", "Our DFT code, r²SCAN DFPT Γ-point phonons, permittivity and Born charges with their ground state (14 atoms, 5×5×5 k-mesh, further k-points of its own for the field's response): 37 s on 16 vCPUs (AMD EPYC).", "pydefect, finite-size charge corrections, 29 runs: 2 to 5 s each on 4 vCPUs, summing to 82 s.", "Its runs, timed or not, include those on the perfect crystal, and the semilocal search for the defect's structures."]}}